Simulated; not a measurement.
{"formula": "W3Se4S2", "space_group": "P-6m2", "property": "point defect", "of": {"defect": "F on Se's site", "site": ["Se", "2g", 0, 0, 0.4038]}, "method": {"name": "HSE06 supercell at one k-point, with the atoms held where r²SCAN+rVV10 left them after a search in PBEsol, and corrected for its size", "program": "VASP 6.6.1, with our DFT code for the band gap and the permittivities, and pydefect 0.10.1 for the correction"}, "notes": ["Charges from +1 to −1 were calculated, in a supercell of 81 atoms whose images lie 9.8 Å apart. There, at one mean-value k-point, away from Γ, VASP relaxed twelve defect structures with PBEsol, and then, with r²SCAN+rVV10, the best at each charge that the defect held. A relaxation stops, often at its first step in the second functional, once it is predicted to gain under 4 meV more in the first or 8 meV in the second, and that gain is counted. One that runs out of steps may have up to 50 meV left. The size correction (after Kumagai and Oba) uses a static permittivity of 5.3 to 13.9 by axis. Of two sites it is on the one that is lowest at a charge of +1, by 0.06 eV in PBEsol. Its other charges were started only there, and on another site its levels may differ.", "Only the nearest neighbours are listed, so longer bonds may be left out.", "The remaining notes are on the crystal's structure and ground state.", "With spin–orbit coupling a gap in r²SCAN+rVV10 is usually too narrow, so it needn't be nearer the real one than the gap without."], "caution": "Some of these results are doubtful; see the notes after them.", "structure": {"cell": {"a": 3.253, "c": 20.001}, "sites": [["W", "1a", 0, 0, 0], ["W", "2h", "1/3", "2/3", 0.3197], ["Se", "2g", 0, 0, 0.2356], ["Se", "2g", 0, 0, 0.4038], ["S", "2h", "1/3", "2/3", 0.0768]], "relaxed_in": "r²SCAN+rVV10", "starting_structure": "a calculated one from the Alexandria database"}, "values": {"host_band_gap_eV": 1.07, "stable_charges": [1, 0], "further_charges_may_be_stable": true, "transition_levels": [{"charges": "+1/0", "above_valence_band_eV": 0.91, "below_conduction_band_eV": 0.16}]}, "ground_state": {"method": "r²SCAN+rVV10", "program": "our DFT code", "energy_above_hull_meV_per_atom": 21, "magnetic_order": "none"}, "notes_on_the_results": {"notes": ["The perfect crystal gains by a distortion that a defect or a carrier set off in another calculation, so it is probably unstable at 0 K, and these numbers are for the undistorted form.", "VASP then ran HSE06 on three of the defect's structures and on the perfect cell, with the atoms held. Those are the states that were stable in r²SCAN or might become so, and the hybrid hasn't tested any other charge. The valence-band top is the perfect cell's highest level, moved by r²SCAN's step from its k-point to the true top, and the gap of 1.1 eV is HSE06's by our DFT code. These values leave out spin–orbit coupling, which narrows the ground state's gap by 0.14 eV.", "As the Fermi level rises through the gap, the defect's charge goes from +1 to 0. (+1/0) lies 0.91 eV above the valence-band top and 0.16 eV below the conduction-band bottom. No negative state was found to be stable in the gap (but no starting structure put a second electron into the first one's distortion).", "Counting from the valence-band top, the study from r²SCAN+rVV10's energies, in the same gap, has (+1/0) at 0.90 eV. That study's energy at a charge of 0 isn't plain r²SCAN's, whose self-interaction tends to spread a carrier. The trapped electron's energy is taken from its orbital, as calculated in the same structure without that carrier. Not all of that study's levels are settled.", "At a charge of +1, it has 3 W at 2.22 Å, where Se had 3 W at 2.52 Å, and lies 0.5 Å off the site. At a charge of 0, with one unpaired electron and 75% of the atoms' spin on one W, it has 2 W at 2.16 Å, where Se had 3 W at 2.52 Å (of which 1 W is now 2.74 Å away), and lies 0.5 Å off the site.", "The remaining notes are on the crystal's structure and ground state.", "At its size, the gap in r²SCAN+rVV10 is typically 20 to 40% too narrow, by our tests, and can be under half the real one."], "on_the_method": {"known_error": "Twenty donors' levels were 0.13 eV from measured ones on average, but the eight deeper than 0.1 eV were 0.3 off and the worst 1.2."}}, "run_times": {"this_property": ["Our DFT code, r²SCAN single point, 2 runs (9 atoms): 12 s (98 k-points) and 19 s (288 k-points) on 4 vCPUs (AMD EPYC).", "Our DFT code, r²SCAN single point with band energies, 3 runs (9 atoms, 200 k-points): from 18 s (bands at 6 k-points) to 24 s (bands at 79 k-points) on 4 vCPUs (AMD EPYC), summing to 65 s.", "Our DFT code, HSE06 single point with band energies (9 atoms, 128 k-points, bands at 3 k-points): 1.8 min on 16 vCPUs (Intel Xeon).", "Our DFT code, HSE06 single point (9 atoms, 128 k-points): 55 s on 16 vCPUs (Intel Xeon).", "Our DFT code, r²SCAN single point with band energies (9 atoms, 162 k-points, bands at 4 k-points): 13 s on 4 vCPUs (Intel Xeon).", "Our DFT code, r²SCAN DFPT Γ-point phonons, permittivity and Born charges with their ground state (9 atoms, 200 k-points, further k-points of its own for the field's response): 65 s on 16 vCPUs (Intel Xeon).", "pydefect, finite-size charge corrections, 16 runs: 2 to 10 s each on 4 vCPUs, summing to 59 s.", "Its runs, timed or not, include those on the perfect crystal, and the semilocal search for the defect's structures."]}}